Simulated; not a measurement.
{"fragment": "AlH(CH3)", "formula": "AlCH4", "covered_by": "Al*, 12 in the cell, or 12.8 a nm²", "face": "NiAl(110)", "about": "Part of a network of reactions for the thermal atomic layer deposition of NiAl on itself. The slab was cut from the crystal at rev-vdW-DF2's lattice (a = 2.881 Å), and is 6.2 Å thick, with its lowest 50% of atoms held and Al and Ni outermost. In rev-vdW-DF2 it had the lowest surface energy of 8 endings of 5 low-index faces that aren't polar, each in its smallest cell, at chemical potentials midway between those of the film's equilibria with its two neighbouring solids. In rev-vdW-DF2's tests of this slab with Cl, CO and an adatom, a finer k-mesh than the energies' moved an energy of adsorption by up to 0.02 eV (1.2%), a wider cell (where the site was the same) by 0.01 eV (1.1%), and more held layers by 0.04 eV (2.9%), where the percentages are of those energies' mean size.", "method": "Plane-wave PAW DFT in our DFT code. rev-vdW-DF2 made the structures and vibrations, from starts that learned potentials proposed, and r²SCAN+rVV10, optB88-vdW and RPBE are single points on those structures. optB88-vdW is close kin to rev-vdW-DF2, so their agreement shows little. RPBE has no dispersion, so it binds large fragments too weakly, to the slab and to each other. A star marks what is adsorbed. Energies are electronic, with no zero-point energy unless they say so. PET-MAD ran with D3 dispersion. The slab is Al32Ni32, with its lowest 32 atoms held, in a cell of 0.94 nm² by 25 Å, with a dipole correction. Its k-mesh is 2×2 shifted for structures and 3×3 for energies, which are extrapolated from a Gaussian smearing of 0.2 eV. Each energy had a search for lower electronic states. rev-vdW-DF2's also tested for a magnet, and the other methods have spin only where it found one. In a bond or a structure the slab's atoms are marked (s) and the layer's (l), and z is from the slab's highest atom under the layer alone. Atoms count as bonded within 1.22 times the sum of their covalent radii plus 0.1 Å, and hollows of different stacking aren't told apart. Wavenumbers are with the slab held still, so by the reduced mass the stretch of a bond to one of its atoms is too low, by up to about half where that atom is much the lighter. The layer is held still too, so the stretch of a heavy atom's bond to one of its light atoms can be several times too low. The layer serves as the surface. Its atoms stay near their places in the lowest arrangement found in which all touch the slab, and none of the slab's moves by over about 1.8 Å. Each energy is taken against that layer alone. Whatever the equation names is added to the whole layer. Whether such a layer would form, or last at a process's temperature, isn't tested here.", "the_layer_alone_in_rev-vdW-DF2": {"copies_by_their_bonds": {"Al to 2 Al and 2 Ni": 8, "Al to 2 Al": 4}, "contacts_of_bonding_length_between_copies": {"Al–Al": 24}}, "known_errors": ["Against 9 binding energies of H, O and small molecules on Ru, Rh and Ir, derived from measurements, the mean absolute error was 0.33 eV (29% of the mean size) in rev-vdW-DF2, 0.49 (43%) in r²SCAN+rVV10, 0.33 (29%) in optB88-vdW and 0.29 (25%) in RPBE. In rev-vdW-DF2, all of them were too strong. RPBE's error is mostly that of NH₃ and two alkanes, which it binds too weakly or not at all. In rev-vdW-DF2, 7 differences between them of over 0.2 eV (0.61 on average) were 25% off, and 100% had the right sign. So rev-vdW-DF2 missed our pass mark (0.2 eV and 25%, with differences under 50% off and 85% right in sign). Trends between faces are barely tested. No measured case had a halogen, a precursor or a large ligand, or was on Mo or a compound.", "In all 26 whole reactions that were checked against tabulated enthalpies (of metal halides, carbonyls and RuO₄), all four methods put the way from the gaseous precursor to the film too far uphill, by a mean 1.6 to 1.9 eV a molecule (47% to 57% of the mean size). Their spread doesn't show this error, and how it's shared among the steps is unknown.", "That check is of clean faces. Among spectators only two values were checked, water's binding among O on Ru and CO's barrier to burning among O on Rh (with 0.44 of a layer, against the measured 0.5), and the mean absolute error was 0.18 eV (20% of the mean size) in rev-vdW-DF2, 0.33 (37%) in r²SCAN+rVV10, 0.18 (21%) in optB88-vdW and 0.27 (30%) in RPBE. These are too few for a pass.", "A lower arrangement may exist. A fragment that is no step's reactant has seldom had such a start.", "Of 161 random states and tops on covered faces, a search twice as long from another seed found one lower by over 0.1 eV for 29 (18%), by 1.12 eV at most, and only a higher one for 25. It found one for 1 of the 2 that had none.", "In 14 random cases with no spin in the narrower cells, VASP's r²SCAN+rVV10 gave the saddles' heights over their two ends within 0.008 eV of this program's on average (1.0% of their mean size), and 0.04 eV at worst."], "search": "The learned potential PET-MAD relaxed 40 starts, and then 16 changes to the lowest. Another learned potential relaxed the lowest again, with more starts. DFT relaxed 6 of the proposed structures.", "reaction": "Al(solid) + CH4(g) → AlH(CH3)*", "its_energy_eV": {"covered": {"rev-vdW-DF2": 0.31, "r²SCAN+rVV10": 0.26, "optB88-vdW": 0.19, "RPBE": 0.54, "range": "0.35 eV, 108% of their mean size (0.12 eV without RPBE)", "signs": "agree"}, "clean": {"rev-vdW-DF2": -0.49, "r²SCAN+rVV10": -0.67, "optB88-vdW": -0.54, "RPBE": -0.11}}, "rise_from_the_clean_face_eV": {"rev-vdW-DF2": 0.8, "r²SCAN+rVV10": 0.93, "optB88-vdW": 0.73, "RPBE": 0.65, "range": "0.28 eV, 36% of their mean size (0.20 eV without RPBE)", "signs": "agree"}, "in_rev-vdW-DF2": {"bonded": "Al to 4 Al; H to 1 Al", "bonded_on_the_clean_face": "Al to 2 Al and 2 Ni; H to 1 Ni", "bonds_to_the_slab_Å": {"Al1–Al(l)": [2.57, 2.71, 2.71, 2.73], "H6–Al(l)": [1.73]}, "own_bonds_Å": {"Al1–C2": 1.96, "C2–H3": 1.1, "C2–H4": 1.1, "C2–H5": 1.1, "Al1–H6": 1.81}, "bader_charge_e": -0.16, "bader_charges_e": {"Al1": 1.39, "C2": -0.71, "H3": 0.01, "H4": 0.01, "H5": 0.01, "H6": -0.86}, "work_function_eV": {"the_layer_alone": 4.4, "with_it": 4.31}, "wavenumbers_cm-1": "58 69 91 125 199 210 485 625 634 650 1045 1161 1350 1395 1397 2935 3017 3025", "structure_Å": "Al1 0.00 0.00 4.23; C2 0.67 -0.47 6.02; H3 0.97 0.43 6.57; H4 -0.11 -0.98 6.60; H5 1.54 -1.14 5.95; H6 -1.44 1.02 4.63; Al(l) 1.59 -1.12 2.32; Al(l) -1.10 -1.15 2.04; Al(l) -1.83 1.29 2.97; Al(l) 0.72 1.42 2.04"}, "doubts": ["Some of these results are doubtful; see the notes after them."], "notes_on_the_results": {"doubts": ["In rev-vdW-DF2 2 of 6 starts of AlH(CH3)* didn't stay as they were. The lowest of those became Al(CH3)* + H*, 0.43 eV below the given state, which may be short-lived."]}, "run_times": ["a search for a fragment's layers with the learned potential PET-MAD (84 atoms): 852 s on 16 vCPUs (AMD EPYC).", "anneals by molecular dynamics, and relaxations with a learned potential, and not DFT (76 atoms): 113 s on one shared H100.", "relaxations with a learned potential, and not DFT, 2 runs (76 to 82 atoms): 1 to 18 s each on one shared H100.", "rev-vdW-DF2 relaxation of a slab in our DFT code, 11 runs (76 to 82 atoms): 21 to 224 s each on 16 vCPUs (AMD EPYC, Intel Xeon).", "rev-vdW-DF2 single point on a slab in our DFT code, with a search for lower electronic states, 5 runs (76 to 82 atoms): 26 to 833 s each on 16 vCPUs (AMD EPYC, Intel Xeon).", "a search for a fragment's poses with the learned potential PET-MAD (82 atoms): 152 s on 16 vCPUs (AMD EPYC).", "r²SCAN+rVV10 single point on a slab in our DFT code, with a search for lower electronic states, 2 runs (76 to 82 atoms): 98 to 321 s each on 16 vCPUs (AMD EPYC, Intel Xeon).", "optB88-vdW single point on a slab in our DFT code, with a search for lower electronic states, 2 runs (76 to 82 atoms): 41 to 43 s each on 16 vCPUs (AMD EPYC, Intel Xeon).", "RPBE single point on a slab in our DFT code, with a search for lower electronic states, 2 runs (76 to 82 atoms): 23 to 119 s each on 16 vCPUs (AMD EPYC, Intel Xeon).", "rev-vdW-DF2 force constants of an adsorbate by finite differences in our DFT code (82 atoms): 314 s on 16 vCPUs (AMD EPYC)."]}